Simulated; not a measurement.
{"formula": "BaAgSi2", "space_group": "Cmcm", "property": "plasma frequency and Fermi velocity", "method": {"name": "r²SCAN", "program": "The DFT code and BoltzTraP2 26.3.1", "known_error": "In our tests on 28 metals, its plasma frequencies missed the measured ones by 13% in the median and were mostly too high, most of all in the magnets Fe and FeSn, at 1.7 and 2.6 times the measured."}, "notes": ["BoltzTraP2 interpolated the bands from 489 irreducible k-points. The sums over the Fermi surface are at 300 K, without spin–orbit coupling. The plasma frequency is Drude's, unscreened. All electrons are taken to have one mean free path λ, which isn't calculated. Correlations that make electrons heavier are left out."], "values": {"plasma_frequency_eV": 3.47, "rms_fermi_velocity_1e5_m_per_s": 5.71, "resistivity_times_mean_free_path_1e-16_ohm_m2": 25.2, "lowest_plasma_frequency_eV": 2.68, "highest_plasma_frequency_eV": 3.96, "resistivity_times_mean_free_path_along_best_axis_1e-16_ohm_m2": 19.2, "resistivity_times_mean_free_path_along_worst_axis_1e-16_ohm_m2": 39.4}, "structure": {"cell": {"a": 4.79, "b": 17.507, "c": 4.451}, "sites": [["Ba", "4c", 0, 0.1047, 0.25], ["Ag", "4c", 0, 0.7463, 0.25], ["Si", "4c", 0, 0.3301, 0.25], ["Si", "4c", 0, 0.4657, 0.25]], "relaxed_in": "r²SCAN", "starting_structure": "a calculated one from the Alexandria database"}, "ground_state": {"method": "r²SCAN", "program": "dft", "energy_above_hull_meV_per_atom": 69, "magnetic_order": "none"}, "notes_on_the_results": {"notes": ["The plasma frequency is 3.96 eV along c, 3.64 along a and 2.68 along b, with a root mean square of 3.47. On their own k-mesh, these sums have 0.33 states per eV and atom at the Fermi level.", "The resistivity times λ is 19.2 × 10⁻¹⁶ Ω m² along c, 23.9 along a and 39.4 along b, with a harmonic mean of 25.2."]}, "run_times": {"this_property": ["r²SCAN single point with band energies (8 atoms, 280 k-points, bands at 79 k-points): 25 s on 4 vCPUs (Intel Xeon).", "r²SCAN single point with band energies, 4 runs (8 atoms, 280 k-points): from 12 s (bands at 320 k-points) to 18 s (bands at 489 k-points) on 16 vCPUs, summing to 63 s.", "BoltzTraP2, band interpolation and Boltzmann transport, 3 runs (8 atoms, 5 bands): from 4 s (79 irreducible k-points) to 5 s (489 irreducible k-points) on 4 vCPUs (AMD EPYC), summing to 13 s.", "Together these used 19 vCPU-minutes."]}}